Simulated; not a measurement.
{"subject": "Diffusion of Ar along the Σ5 (210)[001] symmetric tilt boundary of Cu (fcc)", "series": ["Solutes and the host's own atoms diffusing along the Σ5 (210)[001] symmetric tilt boundary of Cu (fcc), in which the moving element changes", "Diffusion of Ar along grain boundaries of Cu (fcc), in which the boundary changes", "Diffusion of Ar along the Σ5 (210)[001] symmetric tilt boundary of metals, in which the host changes"], "method": "Plane-wave PAW r²SCAN, at a cutoff of 450 eV, with no spin–orbit coupling, zero-point energy, tunnelling or entropy. The periodic cell has 180 sites and one defect, 8.8 Å from its images. Its size is fixed, as are the atoms at its second boundary, 12.3 Å away. The perfect crystal's cell has 108 sites, and meshes that are about as dense. A learned potential proposed the defect's forms and the hops between them, some of several atoms at once, within about 4.5 Å of the boundary. An optimiser of ours then relaxed on r²SCAN's forces the forms that might be lowest, and the forms and saddles of the lowest routes, aiming at 0.03 eV/Å, on 4 k-points and with a Gaussian smearing of 0.25 eV. Those runs had no spin. It passed by those of the host's hops that the potential, corrected by the case's DFT results, put about 0.3 eV or more under their route's top. For some lesser hop it found only a path that stays under the route's top, and no saddle. Hops in which atoms pass from site to site in a ring round the cell were left out. Each relaxed hop was traced from end to end, in steps that move no atom by more than about 1 Å, so a short one may have no points but its ends and its top. No frequencies were calculated. Each energy is a single point on 27 k-points, with a search for lower electronic states, extrapolated from a smearing of 0.15 eV. There the program solves a few k-points and interpolates to the rest, and the search's trials take a coarser mesh. The other methods are such single points on r²SCAN's deciding structures, on 27 k-points, scaled to their own volume of Cu: PBEsol (360 eV, lengths × 0.9964) and RPBE (360 eV, lengths × 1.0269). Lengths, charges and moments are r²SCAN's. A route is a chain of hops that carries Ar on without end, at least partly along the named direction, and its migration barrier is its highest point over that defect's lowest form. A guest and its vacancy or extra atom travel together, within about half the cell's width, so routes on which they part are left out. Each activation energy counts from the lowest state in its own cell, so where the boundary binds the mover it can have a higher one than the crystal and still carry more. An activation energy adds the cost of forming that defect from the lowest state of Ar in the same cell, with the host's atoms taken from or given to the perfect crystal.", "known_errors": "In random cases without a gap, a second search, twice as hard and on another potential, changed the easiest direction's value by 0.03 eV on average (2% of the mean value), and by over 0.1 eV in 4 of 32, and the other direction's by 0.02 eV on average (1% of the mean value), and by over 0.1 eV in 3 of 32. In tests, mostly of metals' grain boundaries, a new search in a cell of about twice the area changed the easiest direction's value by 0.15 eV on average (8% of the mean value), and by over 0.1 eV in 7 of 12, and the other direction's by 0.13 eV on average (6% of the mean value), and by over 0.1 eV in 3 of 11. One ordered boundary or interface at 0 K isn't a real one, which is more disordered and has many routes.", "lab_check": "This sort missed its lab check, of activation energies in metals. Differences between guests in one metal were off by 0.41 eV, or 148% of their measured size. Differences between metals' self-diffusion were off by 0.50 eV, or 54% of their measured size. Most guests' measurements are of the triple product, which includes segregation, and were compared with the route's top over the guest in the perfect crystal. The median of three of our higher-energy boundaries stood for a polycrystal. Each was taken in its easiest direction, though a real polycrystal needs the harder ones too.", "clean_boundary": {"method": "r²SCAN", "crystal": "fcc", "sigma": 5, "disorientation_deg": 36.87, "energy_J_m2": 0.999, "excess_volume_A": 0.35, "work_of_separation_J_m2": 2.86, "roomiest_hole_radius_A": 2.02, "roomiest_hole_radius_in_the_bulk_A": 1.79, "repeat_in_coincidence_cells": 1, "found_by": "A search of 1,082 trials on interatomic potentials, ranked by the learned PET-MAD, varied the grains' slide, the boundary's number of atoms and its repeat, at the crystal's composition. r²SCAN relaxed the lowest candidates, and this is the lowest of those that ended soundly, or the simplest that ties with it."}, "doubts": ["Some of these results are doubtful; see the notes after them."], "in_the_perfect_crystal": [{"defect": "Ar on a site", "searched": {"PET-MAD": {"starts": 5, "forms": 1}, "r²SCAN": {"forms": 1}}, "forms": [{"form": "A", "Ar": {"neighbours_A": {"Cu": [2.67, 2.67, 2.67, 2.67, 2.67, 2.67, 2.67, 2.67, 2.67, 2.67, 2.67, 2.67]}, "next_atom_beyond_those_A": 3.57, "Voronoi_volume_A3": 13.4, "from_the_nearest_Cu_site_A": 0.01, "Bader_charge_e": -0.15}, "over_the_lowest_form_eV": {"r²SCAN": 0.0}}], "lowest_form_over_the_lowest_state_of_Ar_here_eV": {"r²SCAN": 0.01, "PBEsol": 0.0, "RPBE": 0.03}}, {"defect": "Ar in place of Cu, with one Cu vacancy", "searched": {"PET-MAD": {"starts": 20, "forms": 5, "paths": 7}, "r²SCAN": {"forms": 2, "paths": 1}}, "forms": [{"form": "A", "Ar": {"neighbours_A": {"Cu": [2.44, 2.44, 2.44, 2.44]}, "next_atom_beyond_those_A": 2.89, "Voronoi_volume_A3": 16.1, "from_the_nearest_Cu_site_A": 1.26, "Bader_charge_e": -0.11}, "emptiest_Cu_site_before_it_was_emptied": {"neighbours_A": {"Cu": [2.53, 2.53, 2.53, 2.53, 2.53, 2.53, 2.53, 2.53, 2.53, 2.53, 2.53, 2.53]}, "next_atom_beyond_those_A": 3.58, "Voronoi_volume_A3": 11.4}, "nearest_atom_to_that_site_now_A": 1.27, "Ar_to_that_A": 1.27, "over_the_lowest_form_eV": {"r²SCAN": 0.0}}, {"form": "B", "Ar": {"neighbours_A": {"Cu": [2.66, 2.66, 2.66, 2.66, 2.67, 2.67, 2.67, 2.67, 2.68, 2.68, 2.7, 2.7]}, "next_atom_beyond_those_A": 3.56, "Voronoi_volume_A3": 13.5, "from_the_nearest_Cu_site_A": 0.01, "Bader_charge_e": -0.15}, "emptiest_Cu_site_before_it_was_emptied": {"neighbours_A": {"Cu": [2.53, 2.53, 2.53, 2.53, 2.53, 2.53, 2.53, 2.53, 2.53, 2.53, 2.53, 2.53]}, "next_atom_beyond_those_A": 3.58, "Voronoi_volume_A3": 11.4}, "nearest_atom_to_that_site_now_A": 2.37, "Ar_to_that_A": 4.37, "over_the_lowest_form_eV": {"r²SCAN": 1.13}}], "lowest_form_over_the_lowest_state_of_Ar_here_eV": {"r²SCAN": 0.0, "PBEsol": 0.14, "RPBE": 0.0}, "main_hops": [{"hop": 1, "between_forms": ["A", "B"], "atoms_that_move_A": [["Cu", 2.38], ["Ar", 1.26]], "Ar_at_the_top": {"neighbours_A": {"Cu": [2.51, 2.53, 2.57, 2.64, 2.66, 2.73, 2.78, 2.8, 2.81, 2.83, 2.87, 2.93]}, "next_atom_beyond_those_A": 3.3, "Voronoi_volume_A3": 14.1, "Bader_charge_e": -0.14}, "top_over_its_two_ends_eV": {"r²SCAN": [1.31, 0.18]}, "top_over_the_lowest_form_eV": {"r²SCAN": 1.31}}], "lowest_route_in_any_direction": {"hops_in_a_repeat": 4, "repeat_A": 2.53, "highest_hop": 1, "migration_barrier_eV": {"r²SCAN": 1.31, "PBEsol": 1.3, "RPBE": 1.14}}}, {"defect": "Ar as an interstitial, or on a site beside an interstitial Cu atom", "not_calculated": "The learned potential put this defect's forms, and any routes that it found, over 1 eV above another's."}], "at_the_boundary": [{"defect": "Ar on a site", "searched": {"PET-MAD": {"starts": 22, "forms": 6}, "r²SCAN": {"forms": 1}}, "forms": [{"form": "A", "Ar": {"height_A": 0.4, "neighbours_A": {"Cu": [2.29, 2.55, 2.55]}, "next_atom_beyond_those_A": 2.93, "Voronoi_volume_A3": 17.9, "from_the_nearest_Cu_site_A": 1.33, "Bader_charge_e": -0.1}, "host_atoms_well_off_their_sites": 1, "over_the_lowest_form_eV": {"r²SCAN": 0.0}}], "lowest_form_over_the_lowest_state_of_Ar_here_eV": {"r²SCAN": 1.05, "PBEsol": 1.04, "RPBE": 1.01}}, {"defect": "Ar in place of Cu, with one Cu vacancy", "searched": {"PET-MAD": {"starts": 219, "forms": 132, "paths": 224}, "r²SCAN": {"forms": 21, "paths": 16, "further_tops_looked_at": 5}}, "forms": [{"form": "A", "Ar": {"height_A": 0.0, "neighbours_A": {"Cu": [2.78, 2.81, 2.83, 2.91, 2.91, 2.92, 2.92, 3.13, 3.13, 3.27, 3.27, 3.27, 3.27, 3.39, 3.39]}, "next_atom_beyond_those_A": 3.74, "Voronoi_volume_A3": 18.7, "from_the_nearest_Cu_site_A": 1.14, "Bader_charge_e": -0.11}, "emptiest_Cu_site_before_it_was_emptied": {"height_A": 1.13, "neighbours_A": {"Cu": [2.27, 2.4, 2.44, 2.44, 2.45, 2.45, 2.47, 2.62, 2.62, 2.7]}, "next_atom_beyond_those_A": 3.44, "Voronoi_volume_A3": 11.8}, "nearest_atom_to_that_site_now_A": 1.15, "Ar_to_that_A": 1.15, "over_the_lowest_form_eV": {"r²SCAN": 0.0}}, {"form": "B", "Ar": {"height_A": 1.03, "neighbours_A": {"Cu": [2.57, 2.62, 2.63, 2.69, 2.83, 2.95, 2.98, 2.98, 3.06, 3.14, 3.2]}, "next_atom_beyond_those_A": 3.46, "Voronoi_volume_A3": 17.4, "from_the_nearest_Cu_site_A": 1.16, "Bader_charge_e": -0.11}, "emptiest_Cu_site_before_it_was_emptied": {"height_A": 1.13, "neighbours_A": {"Cu": [2.27, 2.4, 2.44, 2.44, 2.45, 2.45, 2.47, 2.62, 2.62, 2.7]}, "next_atom_beyond_those_A": 3.44, "Voronoi_volume_A3": 11.8}, "nearest_atom_to_that_site_now_A": 1.42, "Ar_to_that_A": 1.42, "over_the_lowest_form_eV": {"r²SCAN": 0.94}}, {"form": "C", "Ar": {"height_A": 1.17, "neighbours_A": {"Cu": [2.53, 2.58, 2.67, 2.76, 2.79, 2.89, 2.95, 3.07, 3.08, 3.11, 3.17, 3.18]}, "next_atom_beyond_those_A": 3.27, "Voronoi_volume_A3": 16.8, "from_the_nearest_Cu_site_A": 0.54, "Bader_charge_e": -0.11}, "emptiest_Cu_site_before_it_was_emptied": {"height_A": 1.13, "neighbours_A": {"Cu": [2.27, 2.4, 2.44, 2.44, 2.45, 2.45, 2.47, 2.62, 2.62, 2.7]}, "next_atom_beyond_those_A": 3.44, "Voronoi_volume_A3": 11.8}, "nearest_atom_to_that_site_now_A": 1.73, "Ar_to_that_A": 2.21, "host_atoms_well_off_their_sites": 1, "over_the_lowest_form_eV": {"r²SCAN": 1.16}}, {"form": "D", "Ar": {"height_A": 0.43, "neighbours_A": {"Cu": [2.29, 2.51, 2.54]}, "next_atom_beyond_those_A": 2.9, "Voronoi_volume_A3": 17.4, "from_the_nearest_Cu_site_A": 1.33, "Bader_charge_e": -0.11}, "emptiest_Cu_site_before_it_was_emptied": {"height_A": 1.13, "neighbours_A": {"Cu": [2.27, 2.4, 2.44, 2.44, 2.45, 2.45, 2.47, 2.62, 2.62, 2.7]}, "next_atom_beyond_those_A": 3.44, "Voronoi_volume_A3": 11.8}, "nearest_atom_to_that_site_now_A": 1.71, "Ar_to_that_A": 3.71, "host_atoms_well_off_their_sites": 2, "over_the_lowest_form_eV": {"r²SCAN": 1.56}}], "lowest_form_over_the_lowest_state_of_Ar_here_eV": {"r²SCAN": 0.0, "PBEsol": 0.0, "RPBE": 0.0}, "main_hops": [{"hop": 1, "between_forms": ["one that isn't listed", "A"], "atoms_that_move_A": [["Cu", 2.18], ["Cu", 2.03], ["Cu", 2.0], ["Cu", 1.5], ["Cu", 1.21], ["Ar", 1.16]], "Ar_at_the_top": {"height_A": 0.31, "neighbours_A": {"Cu": [2.31, 2.53, 2.61, 2.85, 2.9, 3.02]}, "next_atom_beyond_those_A": 3.03, "Voronoi_volume_A3": 17.7, "Bader_charge_e": -0.1}, "top": "Its higher end, as no barrier was found between the two.", "top_over_the_lowest_form_eV": {"r²SCAN": 1.61}}, {"hop": 2, "between_forms": ["D", "B"], "atoms_that_move_A": [["Cu", 2.14], ["Cu", 1.66], ["Ar", 1.21], ["Cu", 1.12]], "Ar_at_the_top": {"height_A": 0.65, "neighbours_A": {"Cu": [2.27, 2.53, 2.57, 2.81]}, "next_atom_beyond_those_A": 3.0, "Voronoi_volume_A3": 17.3, "Bader_charge_e": -0.11}, "top_over_its_two_ends_eV": {"r²SCAN": [0.14, 0.76]}, "top_over_the_lowest_form_eV": {"r²SCAN": 1.7}}, {"hop": 3, "between_forms": ["one that isn't listed", "one that isn't listed"], "atoms_that_move_A": [["Cu", 2.02], ["Cu", 1.57], ["Ar", 1.21]], "Ar_at_the_top": {"height_A": 0.18, "neighbours_A": {"Cu": [2.28, 2.54, 2.72, 2.85, 2.89]}, "next_atom_beyond_those_A": 3.08, "Voronoi_volume_A3": 18.3, "Bader_charge_e": -0.1}, "top_over_the_lowest_form_eV": {"r²SCAN": 1.7}}, {"hop": 4, "between_forms": ["one that isn't listed", "B"], "atoms_that_move_A": [["Cu", 2.25], ["Cu", 2.24], ["Cu", 1.63], ["Ar", 1.07], ["Cu", 1.04], ["Cu", 1.0]], "Ar_at_the_top": {"height_A": 1.11, "neighbours_A": {"Cu": [2.69, 2.69, 2.79, 2.83, 2.83, 2.87, 2.89, 2.9, 2.91, 2.99, 3.0, 3.11, 3.12, 3.2, 3.21]}, "next_atom_beyond_those_A": 3.37, "Voronoi_volume_A3": 16.4, "Bader_charge_e": -0.11}, "top_over_the_lowest_form_eV": {"r²SCAN": 1.71}}, {"hop": 5, "between_forms": ["C", "A"], "atoms_that_move_A": [["Cu", 2.76], ["Ar", 2.65], ["Cu", 2.63], ["Cu", 2.61], ["Cu", 2.24], ["Cu", 0.95]], "Ar_at_the_top": {"height_A": 0.7, "neighbours_A": {"Cu": [2.25, 2.54, 2.62, 2.79, 2.83, 2.91, 2.94, 2.99]}, "next_atom_beyond_those_A": 3.03, "Voronoi_volume_A3": 16.4, "Bader_charge_e": -0.12}, "top_over_its_two_ends_eV": {"r²SCAN": [0.58, 1.74]}, "top_over_the_lowest_form_eV": {"r²SCAN": 1.74}}], "lowest_route_along_[001]": {"highest_hop": 4, "migration_barrier_eV": {"r²SCAN": 1.71, "PBEsol": 1.67, "RPBE": 1.53}}, "lowest_route_along_[1-20]": {"hops_in_a_repeat": 6, "repeat_A": {"[001]": 1.79, "[1-20]": 4.0}, "highest_hop": 5, "migration_barrier_eV": {"r²SCAN": 1.74, "PBEsol": 1.67, "RPBE": 1.58}}}, {"defect": "Ar as an interstitial, or on a site beside an interstitial Cu atom", "searched": {"PET-MAD": {"starts": 152, "forms": 75, "paths": 458}, "r²SCAN": {"forms": 16, "paths": 14, "further_tops_looked_at": 10}}, "forms": [{"form": "A", "Ar": {"height_A": 0.0, "neighbours_A": {"Cu": [2.77, 2.8, 2.84, 2.95, 2.95, 3.0, 3.0, 3.2, 3.2, 3.32, 3.32, 3.34, 3.34, 3.48]}, "next_atom_beyond_those_A": 3.49, "Voronoi_volume_A3": 19.4, "from_the_nearest_Cu_site_A": 1.13, "Bader_charge_e": -0.1}, "Cu_atom_farthest_off_a_site": {"height_A": 0.0, "neighbours_A": {"Cu": [2.27, 2.27, 2.34, 2.35, 2.35, 2.35, 2.4, 2.53, 2.6]}, "next_atom_beyond_those_A": 2.98, "Voronoi_volume_A3": 10.7, "from_the_nearest_Cu_site_A": 1.99}, "Ar_to_that_A": 3.48, "host_atoms_well_off_their_sites": 2, "over_the_lowest_form_eV": {"r²SCAN": 0.0}}, {"form": "B", "Ar": {"height_A": 0.3, "neighbours_A": {"Cu": [2.41, 2.52, 2.61, 2.86, 2.89, 3.08]}, "next_atom_beyond_those_A": 3.12, "Voronoi_volume_A3": 17.9, "from_the_nearest_Cu_site_A": 0.7, "Bader_charge_e": -0.1}, "Cu_atom_farthest_off_a_site": {"height_A": 0.01, "neighbours_A": {"Cu": [2.28, 2.28, 2.36, 2.36, 2.37, 2.37, 2.37, 2.51]}, "next_atom_beyond_those_A": 2.94, "Voronoi_volume_A3": 11.4, "from_the_nearest_Cu_site_A": 1.98}, "Ar_to_that_A": 3.23, "host_atoms_well_off_their_sites": 2, "over_the_lowest_form_eV": {"r²SCAN": 1.24}}, {"form": "C", "Ar": {"height_A": 0.65, "neighbours_A": {"Cu": [2.44, 2.5, 2.51]}, "next_atom_beyond_those_A": 2.99, "Voronoi_volume_A3": 18.9, "from_the_nearest_Cu_site_A": 1.08, "Bader_charge_e": -0.09}, "Cu_atom_farthest_off_a_site": {"height_A": 0.0, "neighbours_A": {"Cu": [2.26, 2.27, 2.32, 2.36, 2.37, 2.39, 2.43, 2.46]}, "next_atom_beyond_those_A": 3.01, "Voronoi_volume_A3": 11.7, "from_the_nearest_Cu_site_A": 1.95}, "Ar_to_that_A": 3.46, "host_atoms_well_off_their_sites": 3, "over_the_lowest_form_eV": {"r²SCAN": 1.4}}, {"form": "D", "Ar": {"height_A": 0.75, "neighbours_A": {"Cu": [2.33, 2.44, 2.54, 2.62, 2.62, 2.81, 2.87, 2.92]}, "next_atom_beyond_those_A": 3.04, "Voronoi_volume_A3": 15.0, "from_the_nearest_Cu_site_A": 0.77, "Bader_charge_e": -0.13}, "Cu_atom_farthest_off_a_site": {"height_A": 0.03, "neighbours_A": {"Cu": [2.26, 2.28, 2.35, 2.37, 2.4, 2.44, 2.54, 2.71], "Ar": [2.62]}, "next_atom_beyond_those_A": 2.88, "Voronoi_volume_A3": 11.3, "from_the_nearest_Cu_site_A": 1.92}, "Ar_to_that_A": 2.62, "host_atoms_well_off_their_sites": 1, "over_the_lowest_form_eV": {"r²SCAN": 1.51}}], "lowest_form_over_the_lowest_state_of_Ar_here_eV": {"r²SCAN": 0.39, "PBEsol": 0.44, "RPBE": 0.33}, "main_hops": [{"hop": 1, "between_forms": ["one that isn't listed", "one that isn't listed"], "atoms_that_move_A": [["Cu", 2.02], ["Ar", 0.96]], "Ar_at_the_top": {"height_A": 0.81, "neighbours_A": {"Cu": [2.43, 2.51, 2.55]}, "next_atom_beyond_those_A": 2.9, "Voronoi_volume_A3": 18.1, "Bader_charge_e": -0.1}, "top_over_the_lowest_form_eV": {"r²SCAN": 1.56}}, {"hop": 2, "between_forms": ["one that isn't listed", "one that isn't listed"], "atoms_that_move_A": [["Cu", 1.86], ["Cu", 1.36]], "Cu_at_the_top": {"height_A": 0.75, "neighbours_A": {"Cu": [2.31, 2.31, 2.37, 2.42, 2.48, 2.54, 2.72, 2.81, 2.89], "Ar": [2.95]}, "next_atom_beyond_those_A": 3.33, "Voronoi_volume_A3": 12.9, "Bader_charge_e": -0.0}, "top_over_the_lowest_form_eV": {"r²SCAN": 1.56}}, {"hop": 3, "between_forms": ["one that isn't listed", "one that isn't listed"], "atoms_that_move_A": [["Cu", 2.14], ["Cu", 2.13]], "Cu_at_the_top": {"height_A": 0.31, "neighbours_A": {"Cu": [2.32, 2.33, 2.34, 2.41, 2.48, 2.5, 2.54, 2.61, 2.88, 2.96], "Ar": [2.83]}, "next_atom_beyond_those_A": 3.29, "Voronoi_volume_A3": 12.0, "Bader_charge_e": -0.02}, "top_over_the_lowest_form_eV": {"r²SCAN": 1.57}}, {"hop": 4, "between_forms": ["one that isn't listed", "one that isn't listed"], "atoms_that_move_A": [["Cu", 1.79]], "Cu_at_the_top": {"height_A": 1.02, "neighbours_A": {"Cu": [2.29, 2.4, 2.47, 2.47], "Ar": [2.49]}, "next_atom_beyond_those_A": 2.77, "Voronoi_volume_A3": 13.8, "Bader_charge_e": 0.13}, "top_over_the_lowest_form_eV": {"r²SCAN": 1.57}}, {"hop": 5, "between_forms": ["C", "B"], "atoms_that_move_A": [["Cu", 1.8]], "Cu_at_the_top": {"height_A": 1.06, "neighbours_A": {"Cu": [2.29, 2.42, 2.45, 2.5], "Ar": [2.48]}, "next_atom_beyond_those_A": 2.75, "Voronoi_volume_A3": 13.8, "Bader_charge_e": 0.13}, "top_over_its_two_ends_eV": {"r²SCAN": [0.19, 0.35]}, "top_over_the_lowest_form_eV": {"r²SCAN": 1.59}}, {"hop": 6, "between_forms": ["one that isn't listed", "one that isn't listed"], "atoms_that_move_A": [["Cu", 1.85], ["Cu", 1.17], ["Cu", 0.92]], "Cu_at_the_top": {"height_A": 0.61, "neighbours_A": {"Cu": [2.33, 2.41, 2.48, 2.5, 2.54, 2.61, 2.63], "Ar": [2.51]}, "next_atom_beyond_those_A": 2.98, "Voronoi_volume_A3": 13.7, "Bader_charge_e": 0.08}, "top_over_the_lowest_form_eV": {"r²SCAN": 1.62}}, {"hop": 7, "between_forms": ["D", "B"], "atoms_that_move_A": [["Cu", 2.06], ["Ar", 1.45]], "Ar_at_the_top": {"height_A": 0.51, "neighbours_A": {"Cu": [2.33, 2.5, 2.56, 2.72, 2.87, 2.91]}, "next_atom_beyond_those_A": 3.02, "Voronoi_volume_A3": 16.7, "Bader_charge_e": -0.11}, "top_over_its_two_ends_eV": {"r²SCAN": [0.14, 0.4]}, "top_over_the_lowest_form_eV": {"r²SCAN": 1.64}}], "lowest_route_along_[001]": {"hops_in_a_repeat": 8, "repeat_A": {"[001]": 3.58, "[1-20]": 0.0}, "highest_hop": 5, "migration_barrier_eV": {"r²SCAN": 1.59, "PBEsol": 1.56, "RPBE": 1.47}}, "lowest_route_along_[1-20]": {"highest_hop": 7, "migration_barrier_eV": {"r²SCAN": 1.64, "PBEsol": 1.56, "RPBE": 1.54}}}], "result": {"in the perfect crystal": {"carried_in_r²SCAN_by": "Ar in place of Cu, with one Cu vacancy", "activation_energy_eV": {"r²SCAN": 1.31, "PBEsol": 1.44, "RPBE": 1.14}}, "along [001]": {"carried_in_r²SCAN_by": "Ar in place of Cu, with one Cu vacancy", "activation_energy_eV": {"r²SCAN": 1.71, "PBEsol": 1.67, "RPBE": 1.53}}, "along [1-20]": {"carried_in_r²SCAN_by": "Ar in place of Cu, with one Cu vacancy", "activation_energy_eV": {"r²SCAN": 1.74, "PBEsol": 1.67, "RPBE": 1.58}}, "segregation_energy_eV_negative_if_bound": {"r²SCAN": -2.55, "PBEsol": -2.33, "RPBE": -2.35}, "easiest_top_over_the_lowest_state_in_the_perfect_crystal_eV": {"r²SCAN": -0.85, "PBEsol": -0.66, "RPBE": -0.82}, "easiest_direction_less_the_perfect_crystal_eV": {"r²SCAN": 0.4, "PBEsol": 0.23, "RPBE": 0.38}, "agreement": "The methods agree on the sign. In r²SCAN, PBEsol and RPBE the activation energy is higher along the boundary. They span 0.17 eV, or 42% of the largest.", "with_the_segregation_energy_counted": {"about": "That difference plus the segregation energy is the change in the activation energy of the flux of Ar, while it's dilute and in equilibrium with the perfect crystal. A strongly bound one soon fills its sites, and then gains less.", "easiest_direction_less_the_perfect_crystal_eV": {"r²SCAN": -2.15, "PBEsol": -2.1, "RPBE": -1.96}, "agreement": "The methods agree on the sign. In r²SCAN, PBEsol and RPBE that flux has a lower activation energy along the boundary. They span 0.19 eV, or 9% of the largest."}, "log10_rates": {"about": "The common logarithm of (kT/h) exp(−E/kT), per second, with that activation energy as E. The prefactor is assumed, and entropies and correlation are left out, so it may be off by a few powers of ten.", "at_100_C": {"easiest direction": {"r²SCAN": -10.2, "PBEsol": -9.7, "RPBE": -7.8, "spread": 2.4}, "perfect crystal": {"r²SCAN": -4.8, "PBEsol": -6.6, "RPBE": -2.5, "spread": 4.1}}, "at_400_C": {"easiest direction": {"r²SCAN": 0.3, "PBEsol": 0.6, "RPBE": 1.7, "spread": 1.4}, "perfect crystal": {"r²SCAN": 3.3, "PBEsol": 2.4, "RPBE": 4.6, "spread": 2.2}}}}, "structures": {"of": "Ar in place of Cu, with one Cu vacancy, at the boundary, relaxed in r²SCAN", "cell_A": [[10.727, 0.0, 0.0], [3.5757, 7.9954, 0.0], [0.0, 0.0, 24.6857]], "boundary_at_z_A": 12.34, "symbols": "Cu Cu Cu Cu Cu Cu Cu Cu Cu Cu Cu Cu Cu Cu Cu Cu Cu Cu Cu Cu Cu Cu Cu Cu Cu Cu Cu Cu Cu Cu Cu Cu Cu Cu Cu Cu Cu Cu Cu Cu Cu Cu Cu Cu Cu Cu Cu Cu Cu Cu Cu Cu Cu Cu Cu Cu Cu Cu Cu Cu Cu Cu Cu Cu Cu Cu Cu Cu Cu Cu Cu Cu Cu Cu Cu Cu Cu Cu Cu Cu Cu Cu Cu Cu Cu Cu Cu Cu Cu Cu Cu Cu Cu Cu Cu Cu Cu Cu Cu Cu Cu Cu Cu Cu Cu Cu Cu Cu Cu Cu Cu Cu Cu Cu Cu Cu Cu Cu Cu Cu Cu Cu Cu Cu Cu Cu Cu Cu Cu Cu Cu Cu Cu Cu Cu Cu Cu Cu Cu Cu Cu Cu Cu Cu Cu Cu Cu Cu Cu Cu Cu Cu Cu Cu Cu Cu Cu Cu Cu Cu Cu Cu Cu Cu Cu Cu Cu Cu Cu Cu Cu Cu Cu Cu Cu Cu Cu Cu Ar", "lowest_form_A": [[-0.89, 3.9, 0.0], [0.89, 2.36, 1.13], [2.68, 0.77, 1.67], [2.68, 0.77, 23.01], [0.89, 2.36, 23.55], [2.68, 3.9, 0.0], [4.47, 2.36, 1.13], [6.26, 0.77, 1.67], [6.26, 0.77, 23.01], [4.47, 2.36, 23.55], [0.89, 7.9, 0.0], [2.68, 6.36, 1.13], [4.47, 4.77, 1.67], [4.47, 4.77, 23.01], [2.68, 6.36, 23.55], [6.26, 3.9, 0.0], [8.04, 2.36, 1.13], [9.83, 0.77, 1.67], [9.83, 0.77, 23.01], [8.04, 2.36, 23.55], [4.47, 7.9, 0.0], [6.26, 6.36, 1.13], [8.04, 4.77, 1.67], [8.04, 4.77, 23.01], [6.26, 6.36, 23.55], [8.04, 7.9, 0.0], [9.83, 6.36, 1.13], [11.62, 4.77, 1.67], [11.62, 4.77, 23.01], [9.83, 6.36, 23.55], [-0.89, 3.2, 2.56], [0.89, 1.56, 3.4], [0.89, 3.98, 4.15], [-0.89, 2.38, 4.97], [0.89, 0.78, 5.78], [0.89, 3.18, 6.56], [2.66, 1.58, 7.38], [0.89, -0.01, 8.19], [0.88, 2.38, 9.01], [2.66, 0.78, 9.78], [-0.95, 3.23, 10.59], [2.92, -0.18, 12.34], [-0.87, 0.74, 14.88], [-0.95, 3.23, 14.1], [2.66, 0.78, 14.91], [0.88, 2.38, 15.68], [0.89, -0.01, 16.5], [2.66, 1.58, 17.31], [0.89, 3.18, 18.12], [0.89, 0.78, 18.91], [-0.89, 2.38, 19.71], [0.89, 3.98, 20.53], [0.89, 1.56, 21.29], [-0.89, 3.2, 22.12], [2.68, 3.2, 2.56], [4.47, 1.57, 3.4], [4.47, 3.98, 4.15], [2.67, 2.38, 4.96], [4.46, 0.78, 5.77], [4.46, 3.17, 6.55], [6.26, 1.57, 7.36], [4.46, -0.02, 8.14], [4.47, 2.38, 8.93], [6.26, 0.75, 9.76], [2.72, 3.24, 10.58], [4.46, 1.59, 11.2], [6.22, 0.04, 12.34], [4.46, 1.6, 13.48], [2.72, 3.24, 14.1], [6.25, 0.75, 14.93], [4.47, 2.38, 15.76], [4.46, -0.02, 16.55], [6.26, 1.57, 17.33], [4.46, 3.18, 18.14], [4.46, 0.78, 18.92], [2.67, 2.38, 19.72], [4.47, 3.98, 20.53], [4.47, 1.57, 21.29], [2.68, 3.2, 22.12], [0.9, 7.2, 2.56], [2.68, 5.56, 3.4], [2.68, 7.98, 4.15], [0.9, 6.38, 4.96], [2.68, 4.77, 5.77], [2.69, 7.18, 6.55], [4.47, 5.57, 7.35], [2.67, 3.98, 8.18], [2.69, 6.4, 8.92], [4.5, 4.75, 9.74], [0.86, 7.15, 10.61], [2.76, 5.61, 11.19], [4.47, 4.0, 12.34], [2.76, 5.62, 13.5], [0.86, 7.15, 14.07], [4.5, 4.75, 14.95], [2.69, 6.4, 15.76], [2.67, 3.98, 16.51], [4.46, 5.57, 17.33], [2.69, 7.18, 18.14], [2.68, 4.77, 18.91], [0.9, 6.38, 19.73], [2.68, 7.98, 20.54], [2.68, 5.56, 21.29], [0.89, 7.2, 22.13], [6.26, 3.2, 2.56], [8.05, 1.57, 3.4], [8.05, 3.98, 4.15], [6.26, 2.38, 4.96], [8.05, 0.78, 5.78], [8.05, 3.18, 6.55], [9.85, 1.57, 7.39], [8.05, -0.03, 8.17], [8.05, 2.38, 8.93], [9.86, 0.74, 9.81], [6.26, 3.17, 10.65], [8.05, 1.57, 11.21], [9.62, -0.16, 12.34], [8.04, 1.57, 13.48], [6.26, 3.17, 14.03], [8.04, 2.38, 15.75], [8.05, -0.02, 16.52], [9.84, 1.57, 17.3], [8.05, 3.18, 18.13], [8.05, 0.78, 18.91], [6.26, 2.38, 19.72], [8.05, 3.98, 20.53], [8.05, 1.57, 21.28], [6.26, 3.2, 22.12], [4.47, 7.2, 2.56], [6.26, 5.56, 3.4], [6.25, 7.98, 4.14], [4.47, 6.38, 4.95], [6.26, 4.77, 5.77], [6.24, 7.18, 6.54], [8.04, 5.57, 7.35], [6.26, 3.96, 8.15], [6.25, 6.4, 8.91], [8.01, 4.76, 9.73], [4.51, 7.18, 10.63], [6.27, 5.57, 11.2], [8.04, 4.0, 12.34], [6.27, 5.57, 13.48], [4.51, 7.19, 14.06], [8.01, 4.76, 14.96], [6.25, 6.4, 15.77], [6.26, 3.96, 16.53], [8.04, 5.58, 17.34], [6.24, 7.18, 18.15], [6.26, 4.77, 18.92], [4.47, 6.38, 19.73], [6.25, 7.98, 20.54], [6.26, 5.56, 21.29], [4.47, 7.2, 22.13], [8.05, 7.2, 2.56], [9.83, 5.56, 3.4], [9.84, 7.98, 4.15], [8.04, 6.38, 4.95], [9.84, 4.78, 5.78], [9.84, 7.18, 6.54], [11.62, 5.58, 7.36], [9.84, 3.97, 8.17], [9.82, 6.39, 8.9], [11.61, 4.76, 9.78], [8.03, 7.2, 10.54], [9.73, 5.62, 11.19], [11.61, 4.58, 12.34], [9.73, 5.62, 13.49], [8.03, 7.2, 14.14], [11.61, 4.76, 14.9], [9.82, 6.39, 15.78], [9.84, 3.97, 16.52], [11.62, 5.58, 17.32], [9.84, 7.18, 18.15], [9.84, 4.78, 18.91], [8.04, 6.38, 19.73], [9.83, 7.98, 20.54], [9.83, 5.56, 21.28], [8.05, 7.2, 22.13], [0.9, 1.8, 12.34]], "top_of_the_easiest_route_A": [[-0.89, 3.9, 0.0], [0.89, 2.36, 1.13], [2.68, 0.77, 1.67], [2.68, 0.77, 23.01], [0.89, 2.36, 23.55], [2.68, 3.9, 0.0], [4.47, 2.36, 1.13], [6.26, 0.77, 1.67], [6.26, 0.77, 23.01], [4.47, 2.36, 23.55], [0.89, 7.9, 0.0], [2.68, 6.36, 1.13], [4.47, 4.77, 1.67], [4.47, 4.77, 23.01], [2.68, 6.36, 23.55], [6.26, 3.9, 0.0], [8.04, 2.36, 1.13], [9.83, 0.77, 1.67], [9.83, 0.77, 23.01], [8.04, 2.36, 23.55], [4.47, 7.9, 0.0], [6.26, 6.36, 1.13], [8.04, 4.77, 1.67], [8.04, 4.77, 23.01], [6.26, 6.36, 23.55], [8.04, 7.9, 0.0], [9.83, 6.36, 1.13], [11.62, 4.77, 1.67], [11.62, 4.77, 23.01], [9.83, 6.36, 23.55], [-0.89, 3.19, 2.56], [0.88, 1.53, 3.4], [0.89, 3.94, 4.16], [-0.89, 2.33, 4.97], [0.87, 0.7, 5.78], [0.88, 3.09, 6.58], [2.68, 1.48, 7.32], [0.88, -0.1, 8.24], [0.94, 2.24, 9.0], [2.81, 0.74, 9.68], [1.0, 0.47, 11.08], [2.93, 0.09, 12.41], [1.02, 1.75, 13.23], [-0.88, 3.31, 14.11], [2.69, 0.89, 14.89], [0.92, 2.49, 15.65], [0.89, 0.08, 16.48], [2.67, 1.66, 17.3], [0.9, 3.25, 18.09], [0.89, 0.84, 18.9], [-0.89, 2.44, 19.71], [0.89, 4.02, 20.52], [0.89, 1.59, 21.28], [-0.89, 3.22, 22.12], [2.68, 3.18, 2.56], [4.47, 1.54, 3.4], [4.46, 3.94, 4.15], [2.66, 2.33, 4.96], [4.46, 0.71, 5.74], [4.46, 3.1, 6.53], [6.26, 1.49, 7.31], [4.47, -0.14, 8.1], [4.51, 2.3, 8.88], [6.2, 0.63, 9.68], [2.6, 3.07, 10.82], [4.53, 1.6, 11.18], [6.14, 0.03, 12.4], [4.5, 1.73, 13.47], [2.7, 3.34, 13.96], [6.24, 0.87, 14.93], [4.46, 2.5, 15.75], [4.46, 0.07, 16.53], [6.26, 1.66, 17.32], [4.46, 3.25, 18.13], [4.47, 0.84, 18.91], [2.68, 2.43, 19.71], [4.47, 4.02, 20.53], [4.47, 1.59, 21.28], [2.68, 3.22, 22.12], [0.9, 7.18, 2.56], [2.68, 5.53, 3.4], [2.68, 7.93, 4.15], [0.9, 6.33, 4.96], [2.67, 4.7, 5.78], [2.68, 7.1, 6.57], [4.45, 5.48, 7.37], [2.66, 3.83, 8.19], [2.69, 6.22, 8.94], [4.42, 4.56, 9.76], [1.13, 6.84, 11.01], [4.48, 4.08, 12.31], [2.77, 5.78, 13.37], [0.86, 7.3, 14.02], [4.45, 4.89, 14.9], [2.69, 6.52, 15.7], [2.68, 4.07, 16.49], [4.45, 5.66, 17.31], [2.68, 7.26, 18.11], [2.68, 4.84, 18.9], [0.9, 6.44, 19.71], [2.68, 8.02, 20.52], [2.68, 5.59, 21.28], [0.9, 7.22, 22.12], [6.26, 3.19, 2.56], [8.05, 1.54, 3.4], [8.05, 3.94, 4.16], [6.26, 2.33, 4.95], [8.07, 0.72, 5.77], [8.06, 3.1, 6.56], [9.82, 1.5, 7.43], [8.02, -0.13, 8.18], [7.98, 2.3, 8.94], [9.73, 0.49, 9.76], [6.32, 3.17, 10.69], [7.86, 1.26, 11.17], [9.74, 0.18, 12.49], [7.96, 1.76, 13.44], [6.23, 3.34, 14.07], [9.85, 0.92, 14.85], [8.04, 2.5, 15.74], [8.06, 0.08, 16.49], [9.85, 1.67, 17.29], [8.05, 3.26, 18.12], [8.06, 0.85, 18.89], [6.26, 2.44, 19.71], [8.05, 4.02, 20.52], [8.05, 1.6, 21.28], [6.26, 3.22, 22.12], [4.47, 7.18, 2.56], [6.25, 5.53, 3.4], [6.24, 7.94, 4.14], [4.45, 6.32, 4.96], [6.25, 4.71, 5.77], [6.23, 7.1, 6.54], [8.04, 5.48, 7.34], [6.26, 3.9, 8.16], [6.22, 6.33, 8.88], [7.97, 4.76, 9.76], [3.61, 6.29, 11.21], [6.07, 5.71, 11.16], [7.86, 4.36, 12.4], [6.2, 5.76, 13.47], [4.49, 7.39, 13.96], [8.02, 4.86, 14.92], [6.24, 6.5, 15.76], [6.24, 4.07, 16.51], [8.04, 5.66, 17.31], [6.25, 7.25, 18.13], [6.26, 4.84, 18.9], [4.46, 6.43, 19.72], [6.26, 8.02, 20.53], [6.26, 5.59, 21.28], [4.47, 7.22, 22.12], [8.04, 7.18, 2.56], [9.83, 5.54, 3.4], [9.84, 7.94, 4.15], [8.04, 6.33, 4.96], [9.84, 4.72, 5.77], [9.85, 7.1, 6.53], [11.62, 5.48, 7.36], [9.83, 3.89, 8.18], [9.84, 6.28, 8.9], [11.69, 4.72, 9.77], [7.99, 7.14, 10.61], [9.78, 5.68, 11.18], [11.8, 4.55, 12.33], [9.81, 5.7, 13.47], [8.05, 7.27, 14.14], [11.66, 4.89, 14.87], [9.85, 6.49, 15.76], [9.86, 4.08, 16.5], [11.64, 5.66, 17.3], [9.85, 7.26, 18.13], [9.84, 4.84, 18.89], [8.05, 6.43, 19.71], [9.84, 8.02, 20.53], [9.84, 5.59, 21.28], [8.05, 7.22, 22.12], [-0.74, 2.9, 11.24]]}, "notes_on_the_results": {"doubts": ["For Ar in place of Cu, with one Cu vacancy, at the boundary: its highest hop along [001] moves 6 atoms at once, by 9.2 Å in all, in a cell only 8.8 Å wide, so its barrier may depend on that width.", "For Ar in place of Cu, with one Cu vacancy, at the boundary: its highest hop along [1-20] moves 6 atoms at once, by 13.8 Å in all, in a cell only 8.8 Å wide, so its barrier may depend on that width."]}, "run_times": ["search for forms and paths on the learned potential PET-MAD, 23 runs (107 to 181 atoms): 2 to 4,745 s each on 8 vCPUs (AMD EPYC, AMD EPYC 9755, Intel Xeon).", "search for forms and paths on the learned potential PET-MAD, 5 runs (179 to 181 atoms): 32 to 5,299 s each on 16 vCPUs (AMD EPYC, AMD EPYC 9755, Intel Xeon).", "force constants on the learned potential PET-MAD, from which DFT's optimiser starts, 25 runs (179 to 181 atoms): 51 to 357 s each on 8 vCPUs (AMD EPYC, AMD EPYC 9755, Intel Xeon).", "r²SCAN relaxations of forms, paths and saddles in the DFT code, 31 runs (179 to 181 atoms): 9 to 159 s each on one H100.", "r²SCAN single point, with a search for lower electronic states, in the DFT code, 25 runs (107 to 181 atoms): 32 to 75 s each on one H100.", "PBEsol stresses of the perfect crystal, for its lattice, in the DFT code (1 atoms): 4 s on 16 vCPUs (AMD EPYC).", "PBEsol single point, with a search for lower electronic states, in the DFT code, 10 runs (179 to 181 atoms): 28 to 39 s each on one H100.", "RPBE stresses of the perfect crystal, for its lattice, in the DFT code (1 atoms): 5 s on 16 vCPUs (AMD EPYC).", "RPBE single point, with a search for lower electronic states, in the DFT code, 10 runs (179 to 181 atoms): 29 to 43 s each on one H100.", "r²SCAN single point, with a search for lower electronic states, in the DFT code, 2 runs (108 to 180 atoms): 371 to 819 s each on 16 vCPUs (AMD EPYC).", "PBEsol single point, with a search for lower electronic states, in the DFT code (180 atoms): 609 s on 16 vCPUs (AMD EPYC).", "RPBE single point, with a search for lower electronic states, in the DFT code (180 atoms): 500 s on 16 vCPUs (AMD EPYC).", "r²SCAN relaxations of forms, paths and saddles in the DFT code, 4 runs (107 to 108 atoms): 208 to 476 s each on 8 vCPUs (AMD EPYC 9755).", "PBEsol single point, with a search for lower electronic states, in the DFT code, 4 runs (107 to 108 atoms): 311 to 699 s each on 8 vCPUs (AMD EPYC, AMD EPYC 9755).", "RPBE single point, with a search for lower electronic states, in the DFT code, 4 runs (107 to 108 atoms): 339 to 741 s each on 8 vCPUs (AMD EPYC, AMD EPYC 9755)."]}